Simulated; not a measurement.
{"formula": "Ba2Mg3H10", "space_group": "C2/m", "property": "electric field gradients and quadrupole couplings", "method": {"name": "r²SCAN", "program": "dft", "known_error": "In our tests on 74 crystals, 83 quadrupole couplings of various elements lay typically 10% from the measured ones, and within 25% four times in five, though small ones can be far off."}, "notes": ["The gradients are for atoms at rest. Vzz is the tensor's principal value of largest size. A coupling is the size of eQVzz/h, for the isotope's tabulated quadrupole moment Q (Stone, IAEA, INDC(NDS)-0833, 2021). A site's number counts its element's sites in the structure's order.", "Our tests had no ²H.", "The remaining notes are on the crystal's structure and ground state.", "The gap in r²SCAN is typically 20 to 30% too narrow, by our tests."], "caution": "Some of these results are doubtful; see the notes after them.", "structure": {"cell": {"a": 17.936, "b": 5.835, "c": 7.836, "beta": 111.92}, "sites": [["Ba", "4i", 0.1149, 0, 0.7238], ["Ba", "4i", 0.215, 0, 0.3064], ["Mg", "4g", 0, 0.2457, 0], ["Mg", "4i", 0.3266, 0, 0.988], ["Mg", "4i", 0.4268, 0, 0.5547], ["H", "4e", 0.25, 0.25, 0], ["H", "4h", 0, 0.2811, 0.5], ["H", "4i", 0.0226, 0, 0.1804], ["H", "4i", 0.2671, 0, 0.7265], ["H", "4i", 0.3651, 0, 0.2552], ["H", "4i", 0.4771, 0, 0.8231], ["H", "8j", 0.1097, 0.2405, 0.0177], ["H", "8j", 0.1502, 0.2639, 0.4847]], "relaxed_in": "r²SCAN", "starting_structure": "a calculated one from the Materials Project"}, "values": {"sites": {"Ba1": {"Vzz_1e21_V_per_m2": -5.49, "asymmetry": 0.39, "isotope": "137Ba", "quadrupole_coupling_size_MHz": 31.3, "highest_NQR_line_MHz": 16.1}, "Ba2": {"Vzz_1e21_V_per_m2": 2.5, "asymmetry": 0.64, "isotope": "137Ba", "quadrupole_coupling_size_MHz": 14.3, "highest_NQR_line_MHz": 7.6}, "Mg1": {"Vzz_1e21_V_per_m2": 0.56, "asymmetry": 0.51, "Vzz_axis": "at 80° to the line to its nearest atom, an H", "isotope": "25Mg", "quadrupole_coupling_size_MHz": 2.68, "highest_NQR_line_MHz": 0.769}, "Mg2": {"Vzz_1e21_V_per_m2": 0.93, "asymmetry": 0.9, "Vzz_axis": "at 53° to the line to its nearest atom, an H", "isotope": "25Mg", "quadrupole_coupling_size_MHz": 4.48, "highest_NQR_line_MHz": 1.2}, "Mg3": {"Vzz_1e21_V_per_m2": 1.29, "asymmetry": 0.12, "Vzz_axis": "towards a neighbouring H", "isotope": "25Mg", "quadrupole_coupling_size_MHz": 6.18, "highest_NQR_line_MHz": 1.85}, "H1": {"Vzz_1e21_V_per_m2": 0.45, "asymmetry": 0.1, "isotope": "2H", "quadrupole_coupling_size_MHz": 0.031, "highest_NQR_line_MHz": 0.024}, "H2": {"Vzz_1e21_V_per_m2": -0.25, "asymmetry": 0.41, "isotope": "2H", "quadrupole_coupling_size_MHz": 0.017, "highest_NQR_line_MHz": 0.015}, "H3": {"Vzz_1e21_V_per_m2": -0.25, "asymmetry": 0.64, "isotope": "2H", "quadrupole_coupling_size_MHz": 0.017, "highest_NQR_line_MHz": 0.016}, "H4": {"Vzz_1e21_V_per_m2": 0.3, "asymmetry": 0.05, "isotope": "2H", "quadrupole_coupling_size_MHz": 0.02, "highest_NQR_line_MHz": 0.016}, "H5": {"Vzz_1e21_V_per_m2": 0.42, "asymmetry": 0.14, "isotope": "2H", "quadrupole_coupling_size_MHz": 0.029, "highest_NQR_line_MHz": 0.023}, "H6": {"Vzz_1e21_V_per_m2": -0.5, "asymmetry": 0.72, "isotope": "2H", "quadrupole_coupling_size_MHz": 0.035, "highest_NQR_line_MHz": 0.032}, "H7": {"Vzz_1e21_V_per_m2": 0.43, "asymmetry": 0.4, "isotope": "2H", "quadrupole_coupling_size_MHz": 0.03, "highest_NQR_line_MHz": 0.025}, "H8": {"Vzz_1e21_V_per_m2": 0.37, "asymmetry": 0.14, "isotope": "2H", "quadrupole_coupling_size_MHz": 0.026, "highest_NQR_line_MHz": 0.02}}}, "ground_state": {"method": "r²SCAN", "program": "dft", "energy_above_hull_meV_per_atom": 0, "magnetic_order": "none"}, "notes_on_the_results": {"notes": ["Where the asymmetry is near 1, Vzz's sign and axis say little."]}, "run_times": {"this_property": ["r²SCAN single point with electric field gradients (30 atoms, 120 k-points): 10 s on 16 vCPUs (AMD EPYC)."]}}